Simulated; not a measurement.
{"material": "Ti on In₂AsP(110)", "family": "semiconductors under one contact", "design": {"semiconductor": "In2AsP", "face": "(110)", "contact": "Ti"}, "name": "Ti on In₂AsP(110)", "semiconductor": "In2AsP", "semiconductor_face": "(110)", "contact": "Ti", "contact_structure": "hcp", "contact_space_group": "P6_3/mmc", "spin": "none, so any magnetic order is left out", "terminating_element": null, "segregated_element": null, "method": "Periodic cells of alternating semiconductor and contact, each with two interfaces and its own orientation of the contact, which takes the strain. The learned potential PET-MAD chose each cell's endings and arrangement. Our DFT code then relaxed all but the semiconductor's middle in r²SCAN (PAW, 480 eV). A barrier joins r²SCAN's Fermi level to the bulk's HSE06 band edges through the electrostatic potential in that middle, with spin–orbit coupling in the valence edge. It and the interface energy are means of the cell's two interfaces. The interface energy is against the bulk semiconductor and the strained contact, whose strain energy is the learned potential's, at the chemical potentials given, which are in the middle of any range that is left free, and against the pure element for any added atoms. That with no reservoir has each cell at the potentials that favour it least, of those that the two crystals allow with the difference between the two mixed elements held as given. A relaxation has settled once its forces are under 0.12 eV/Å and the next step promises under 0.03 eV, or once they are under 0.35 eV/Å and two steps have gained under 0.03 eV.", "check_against_measurements": {"summary": "The calculated electron barriers were compared with 84 published values, for cleanly laid metals and a few silicides on 16 semiconductors, and their difference between two semiconductors under one contact was 0.42 eV off (root mean square), or 0.38 eV without two partly finished cases. Diamond, SiC, GaN and ZnO were then set aside, as their barriers had been 0.6 to 1.2 eV off in separate checks of changing the contact, and on the other eleven it was 0.30 eV off, against 0.58 eV for predicting none, with barriers that were 0.16 eV too low on average, and nearly 0.4 eV on ZnS, ZnTe and CdTe. The difference between two contacts on one III–V crystal was worse than predicting none, and so was that between two nitrides or other such compounds on Si or Ge. On Ge, counting a later comparison, six of the seven contacts that were calculated under 0.35 eV measure 0.49 to 0.60. The ordered alloys, InAs, GaSb, AlSb, AlP, BP, BAs, BeTe, CdSe, the polar faces of CdS, compound contacts on any of these but Si and Ge, hole barriers, interface energies and the effect of changing the face are unchecked.", "properties": {"electron barrier": {"bar": "missed, with an error in a change of 0.42 eV, against a bar of 0.40 and 1.50 for predicting no change, once two partly finished cases are counted", "least_change_taken_as_resolved": "0.45 eV"}}, "failed": {"a barrier's change between two contacts on one III–V crystal": "an error in a change of 0.22 eV, against a bar of 0.40 and 0.17 for predicting no change", "a barrier's change between two nitrides or other such compounds on Si or Ge": "an error in a change of 0.36 eV, against a bar of 0.40 and 0.26 for predicting no change"}}, "notes": ["arsenic's chemical potential is against its layers as r²SCAN relaxed them, which lie much further apart than in grey arsenic", "every interface is clean and at 0 K; the search lets the outer 3 to 4 Å of each crystal mix, which for a reactive metal can take up most or all of the contact, as that may be only 11 Å thick", "the search is short and can miss the lowest arrangement, and the barriers have no image lowering or band bending", "the k-mesh is shifted to leave out the zone's centre, so states at a band's very edge aren't sampled; a negative barrier means that the Fermi level lies in the band, and its size is rough", "VASP supplied the band edges' small steps from the k-mesh to the true extrema, and the spin–orbit shift", "the two mixed elements' chemical potentials differ as the energies of formation of InAs and InP do, or as nearly as the contact allows", "In₂AsP is an ordered crystal, which stands for the alloy with equal parts"], "caution": "Some of these results are doubtful; see the notes after them.", "electron_barrier_eV": -0.01, "hole_barrier_eV": 0.76, "hse06_band_gap_eV": 0.75, "interface_energy_J_per_m2": -1.66, "interface_energy_with_no_reservoir_J_per_m2": -1.48, "values_are": "means over the cells", "cells_without_a_result": 0, "barrier_standard_error_eV": 0.1, "barrier_standard_error_is": "from the 0.14 eV by which such a contact's cells usually scatter", "chemical_potentials_against_the_elements_eV": {"In": -0.37, "As": -0.39, "P": -0.37, "Ti": 0.0}, "cells": [{"contact_face": "(0001)", "contact_strains_percent": [-0.3, -6.6], "area_angstrom2": 76.5, "formula": "As18In39P24Ti76", "electron_barrier_eV": 0.05, "hole_barrier_eV": 0.71, "interface_energy_J_per_m2": -1.78, "rough_electron_barriers_at_the_semiconductors_upper_and_lower_faces_from_the_field_in_its_middle_eV": [-0.01, 0.1], "k_mesh": [4, 4, 1], "largest_force_eV_per_angstrom": 0.055, "relaxation_settled": true, "thickest_mixed_layer_angstrom": 4.5, "contact_atoms": 76, "contact_atoms_over_3.6_angstrom_from_the_semiconductors": 36, "structure_from_the_learned_potential": {"lattice_angstrom": [[4.248, 6.001, 0.0], [-8.496, 6.001, 0.0], [4.22, -0.678, 43.889]], "species": ["Ti", "Ti", "Ti", "Ti", "Ti", "Ti", "Ti", "Ti", "Ti", "Ti", "Ti", "P", "P", "P", "Ti", "Ti", "As", "Ti", "In", "Ti", "Ti", "Ti", "Ti", "Ti", "P", "P", "In", "As", "In", "As", "Ti", "In", "In", "In", "In", "P", "In", "P", "P", "In", "As", "As", "As", "In", "In", "In", "In", "P", "In", "P", "In", "P", "As", "As", "As", "In", "In", "In", "In", "P", "In", "P", "In", "P", "As", "As", "As", "In", "In", "In", "In", "P", "In", "P", "In", "P", "In", "In", "In", "As", "As", "As", "P", "P", "P", "In", "In", "In", "In", "In", "In", "As", "In", "Ti", "In", "P", "Ti", "In", "As", "Ti", "Ti", "P", "Ti", "Ti", "Ti", "Ti", "Ti", "Ti", "Ti", "Ti", "P", "As", "P", "Ti", "Ti", "Ti", "Ti", "Ti", "Ti", "Ti", "Ti", "Ti", "Ti", "Ti", "Ti", "Ti", "Ti", "Ti", "Ti", "Ti", "Ti", "Ti", "Ti", "Ti", "Ti", "Ti", "Ti", "Ti", "Ti", "Ti", "Ti", "Ti", "Ti", "Ti", "Ti", "Ti", "Ti", "Ti", "Ti", "Ti", "Ti", "Ti", "Ti", "Ti", "Ti", "Ti", "Ti"], "cartesian_positions_angstrom": [[0.304, 6.634, -16.628], [-5.007, 8.835, -16.486], [-1.926, 5.006, -15.999], [-1.405, 2.305, -15.9], [-4.765, 5.767, -16.035], [3.017, 5.748, -16.15], [-2.119, 8.022, -16.343], [-7.127, 7.15, -15.607], [0.833, 4.165, -15.304], [-3.087, 10.47, -15.345], [-3.903, 3.111, -14.823], [1.404, 6.769, -14.463], [-3.312, 5.412, -14.006], [-5.319, 10.031, -14.173], [-4.065, 7.781, -14.021], [-0.997, 6.547, -13.866], [-1.905, 8.984, -13.655], [-0.425, 0.488, -13.524], [-0.984, 3.622, -13.327], [-5.672, 5.55, -13.07], [-6.615, 8.282, -12.828], [1.44, 5.203, -12.498], [-3.966, 9.912, -12.074], [-2.915, 5.292, -11.612], [-7.576, 6.303, -11.529], [-4.372, 7.319, -11.612], [-2.155, 1.843, -11.359], [-0.693, 6.65, -11.379], [-0.944, 9.464, -10.978], [2.163, 3.733, -10.615], [-6.092, 7.37, -9.981], [-0.197, 4.661, -9.688], [-3.291, 9.472, -9.12], [-2.806, 3.559, -9.017], [-4.144, 11.885, -7.608], [-6.235, 7.422, -7.544], [-4.065, 5.895, -7.537], [-2.071, 1.561, -7.483], [-2.176, 7.639, -7.488], [0.014, 6.183, -7.365], [-4.248, 4.501, -5.309], [-4.248, 10.502, -5.309], [0.0, 4.501, -5.309], [-2.124, 8.954, -5.309], [-6.372, 8.954, -5.309], [-2.124, 2.953, -5.309], [-4.248, 6.048, -3.186], [-2.124, 7.501, -3.186], [0.0, 0.047, -3.186], [-6.372, 7.501, -3.186], [0.0, 6.048, -3.186], [-2.124, 1.5, -3.186], [-4.248, 4.501, -1.062], [-4.248, 10.502, -1.062], [0.0, 4.501, -1.062], [-2.124, 8.954, -1.062], [-6.372, 8.954, -1.062], [-2.124, 2.953, -1.062], [-4.248, 6.048, 1.062], [-2.124, 7.501, 1.062], [0.0, 0.047, 1.062], [-6.372, 7.501, 1.062], [0.0, 6.048, 1.062], [-2.124, 1.5, 1.062], [-4.248, 4.501, 3.186], [-4.248, 10.502, 3.186], [0.0, 4.501, 3.186], [-2.124, 8.954, 3.186], [-6.372, 8.954, 3.186], [-2.124, 2.953, 3.186], [-4.248, 6.048, 5.309], [-2.124, 7.501, 5.309], [0.0, 0.047, 5.309], [-6.372, 7.501, 5.309], [0.0, 6.048, 5.309], [-2.124, 1.5, 5.309], [2.084, 3.072, 7.321], [-2.1, 8.954, 7.404], [-2.126, 2.957, 7.387], [-0.037, 4.567, 7.502], [-4.218, 10.517, 7.489], [-4.245, 4.519, 7.49], [-6.376, 7.646, 9.422], [-2.102, 7.422, 9.453], [2.028, 7.371, 9.454], [-4.297, 6.106, 9.601], [0.053, 0.111, 9.603], [-0.113, 5.778, 9.914], [-1.396, 3.116, 11.044], [2.013, 3.148, 11.47], [-1.839, 8.646, 11.653], [-3.713, 10.98, 12.088], [-5.157, 5.476, 12.239], [0.021, 4.563, 12.934], [-0.16, 1.7, 13.347], [-2.311, 5.059, 13.236], [-3.625, 3.095, 13.362], [-4.388, 8.034, 13.44], [1.146, 6.702, 13.834], [2.824, 4.712, 13.732], [-1.474, 7.091, 14.114], [-1.38, 9.644, 14.836], [-7.325, 5.485, 14.75], [-3.848, 5.433, 15.102], [-1.448, 3.998, 15.39], [1.328, 2.806, 15.534], [-1.336, 1.137, 15.908], [-3.296, 8.628, 16.06], [0.18, 8.231, 16.077], [0.707, 5.408, 16.022], [-5.139, 10.618, 16.143], [-5.59, 6.935, 16.169], [-1.833, 6.41, 16.475], [-7.871, 6.242, 17.435], [-0.135, 3.036, 17.888], [-2.851, 4.197, 17.75], [-3.763, 6.67, 18.176], [-5.594, 4.584, 17.278], [1.475, 7.586, 18.478], [-1.327, 8.239, 18.545], [-6.06, 8.161, 18.376], [-3.702, 9.631, 18.573], [2.151, 4.881, 18.315], [-0.616, 5.65, 18.543], [-4.936, 10.399, 20.797], [3.561, 6.992, 19.847], [0.222, 8.24, 21.094], [-2.339, 9.198, 21.122], [1.164, 2.903, 20.779], [-1.506, 3.693, 20.533], [-4.308, 4.623, 20.043], [-6.69, 5.85, 19.994], [1.045, 5.691, 20.637], [-2.164, 6.383, 20.726], [-4.641, 7.577, 20.728], [2.226, 4.934, 23.073], [2.268, 7.61, 22.462], [-1.091, 8.738, 23.649], [-3.602, 10.064, 23.408], [0.074, 3.174, 23.483], [-2.776, 4.266, 23.088], [-5.368, 5.332, 22.617], [0.536, 0.57, 22.354], [-0.457, 5.986, 22.934], [-3.279, 7.143, 23.242], [-5.841, 8.183, 23.151], [-5.242, 9.744, 25.443], [3.464, 6.661, 24.882], [0.835, 7.859, 24.904], [-2.483, 9.583, 25.921], [0.945, 2.502, 26.215], [-1.462, 3.48, 25.708], [-3.925, 4.576, 25.736], [-6.41, 6.201, 25.096], [1.005, 5.302, 25.594], [-1.61, 6.274, 25.388], [-4.026, 7.401, 25.878]]}, "structure_relaxed_in_r2scan": {"lattice_angstrom": [[4.248, 6.001, 0.0], [-8.496, 6.001, 0.0], [4.256, -0.592, 43.843]], "species": ["Ti", "Ti", "Ti", "Ti", "Ti", "Ti", "Ti", "Ti", "Ti", "Ti", "Ti", "P", "P", "P", "Ti", "Ti", "As", "Ti", "In", "Ti", "Ti", "Ti", "Ti", "Ti", "P", "P", "In", "As", "In", "As", "Ti", "In", "In", "In", "In", "P", "In", "P", "P", "In", "As", "As", "As", "In", "In", "In", "In", "P", "In", "P", "In", "P", "As", "As", "As", "In", "In", "In", "In", "P", "In", "P", "In", "P", "As", "As", "As", "In", "In", "In", "In", "P", "In", "P", "In", "P", "In", "In", "In", "As", "As", "As", "P", "P", "P", "In", "In", "In", "In", "In", "In", "As", "In", "Ti", "In", "P", "Ti", "In", "As", "Ti", "Ti", "P", "Ti", "Ti", "Ti", "Ti", "Ti", "Ti", "Ti", "Ti", "P", "As", "P", "Ti", "Ti", "Ti", "Ti", "Ti", "Ti", "Ti", "Ti", "Ti", "Ti", "Ti", "Ti", "Ti", "Ti", "Ti", "Ti", "Ti", "Ti", "Ti", "Ti", "Ti", "Ti", "Ti", "Ti", "Ti", "Ti", "Ti", "Ti", "Ti", "Ti", "Ti", "Ti", "Ti", "Ti", "Ti", "Ti", "Ti", "Ti", "Ti", "Ti", "Ti", "Ti", "Ti", "Ti"], "cartesian_positions_angstrom": [[0.242, 6.606, -16.601], [-5.022, 8.724, -16.494], [-1.904, 4.935, -16.029], [-1.319, 2.267, -15.846], [-4.768, 5.691, -16.032], [2.955, 5.708, -16.208], [-2.121, 7.978, -16.325], [-7.121, 7.038, -15.719], [0.794, 4.177, -15.3], [-3.138, 10.409, -15.377], [-3.9, 3.034, -14.826], [1.407, 6.732, -14.441], [-3.324, 5.314, -13.988], [-5.346, 9.951, -14.192], [-4.063, 7.698, -14.028], [-1.012, 6.502, -13.922], [-1.921, 8.93, -13.656], [-0.414, 0.386, -13.553], [-1.008, 3.565, -13.314], [-5.747, 5.506, -13.133], [-6.639, 8.184, -12.841], [1.416, 5.124, -12.503], [-3.968, 9.817, -12.114], [-2.953, 5.137, -11.574], [-7.604, 6.174, -11.539], [-4.422, 7.218, -11.641], [-2.136, 1.769, -11.389], [-0.78, 6.572, -11.39], [-1.06, 9.362, -10.954], [2.099, 3.606, -10.636], [-6.124, 7.257, -9.966], [-0.197, 4.658, -9.663], [-3.514, 9.463, -9.159], [-2.805, 3.531, -9.045], [-4.158, 11.874, -7.635], [-6.218, 7.42, -7.536], [-4.037, 5.907, -7.532], [-2.088, 1.566, -7.478], [-2.173, 7.68, -7.516], [-0.012, 6.201, -7.365], [-4.248, 4.501, -5.309], [-4.248, 10.502, -5.309], [0.0, 4.501, -5.309], [-2.124, 8.954, -5.309], [-6.372, 8.954, -5.309], [-2.124, 2.953, -5.309], [-4.248, 6.048, -3.186], [-2.124, 7.501, -3.186], [0.0, 0.047, -3.186], [-6.372, 7.501, -3.186], [0.0, 6.048, -3.186], [-2.124, 1.5, -3.186], [-4.248, 4.501, -1.062], [-4.248, 10.502, -1.062], [0.0, 4.501, -1.062], [-2.124, 8.954, -1.062], [-6.372, 8.954, -1.062], [-2.124, 2.953, -1.062], [-4.248, 6.048, 1.062], [-2.124, 7.501, 1.062], [0.0, 0.047, 1.062], [-6.372, 7.501, 1.062], [0.0, 6.048, 1.062], [-2.124, 1.5, 1.062], [-4.248, 4.501, 3.186], [-4.248, 10.502, 3.186], [0.0, 4.501, 3.186], [-2.124, 8.954, 3.186], [-6.372, 8.954, 3.186], [-2.124, 2.953, 3.186], [-4.248, 6.048, 5.309], [-2.124, 7.501, 5.309], [0.0, 0.047, 5.309], [-6.372, 7.501, 5.309], [0.0, 6.048, 5.309], [-2.124, 1.5, 5.309], [2.064, 3.068, 7.331], [-2.105, 8.949, 7.412], [-2.129, 2.965, 7.392], [-0.047, 4.59, 7.502], [-4.229, 10.519, 7.484], [-4.259, 4.525, 7.478], [-6.388, 7.664, 9.451], [-2.105, 7.415, 9.455], [2.042, 7.399, 9.473], [-4.302, 6.11, 9.612], [0.053, 0.12, 9.598], [-0.078, 5.798, 9.946], [-1.343, 3.159, 11.043], [2.026, 3.175, 11.499], [-1.948, 8.59, 11.691], [-3.744, 10.946, 12.074], [-5.153, 5.391, 12.226], [0.028, 4.552, 12.996], [-0.222, 1.681, 13.407], [-2.357, 4.971, 13.25], [-3.741, 3.06, 13.246], [-4.456, 7.918, 13.496], [1.156, 6.726, 13.841], [2.817, 4.714, 13.748], [-1.474, 6.986, 14.136], [-1.419, 9.564, 14.864], [-7.306, 5.451, 14.724], [-3.846, 5.306, 15.182], [-1.417, 3.886, 15.397], [1.337, 2.752, 15.558], [-1.352, 1.086, 15.964], [-3.356, 8.571, 16.075], [0.178, 8.189, 16.111], [0.701, 5.353, 15.938], [-5.115, 10.587, 16.137], [-5.579, 6.862, 16.151], [-1.861, 6.317, 16.474], [-7.857, 6.206, 17.473], [-0.066, 3.024, 17.994], [-2.863, 4.114, 17.756], [-3.724, 6.615, 18.2], [-5.582, 4.528, 17.315], [1.45, 7.507, 18.481], [-1.29, 8.207, 18.629], [-5.994, 8.155, 18.319], [-3.658, 9.582, 18.583], [2.142, 4.828, 18.297], [-0.608, 5.658, 18.507], [-4.907, 10.471, 20.712], [3.604, 7.034, 19.887], [0.211, 8.178, 21.074], [-2.306, 9.257, 21.092], [1.258, 2.87, 20.732], [-1.437, 3.699, 20.599], [-4.208, 4.658, 20.157], [-6.601, 5.908, 19.98], [1.036, 5.653, 20.612], [-2.088, 6.41, 20.736], [-4.57, 7.619, 20.73], [2.236, 4.935, 22.995], [2.31, 7.617, 22.458], [-1.097, 8.741, 23.619], [-3.585, 10.057, 23.381], [0.089, 3.19, 23.442], [-2.728, 4.257, 23.084], [-5.371, 5.38, 22.604], [0.558, 0.565, 22.345], [-0.389, 6.001, 22.963], [-3.307, 7.152, 23.256], [-5.841, 8.192, 23.124], [-5.228, 9.752, 25.371], [3.47, 6.619, 24.81], [0.868, 7.882, 24.882], [-2.505, 9.561, 25.908], [0.995, 2.465, 26.154], [-1.407, 3.506, 25.678], [-3.882, 4.606, 25.697], [-6.408, 6.189, 25.01], [1.004, 5.303, 25.512], [-1.61, 6.283, 25.36], [-4.045, 7.37, 25.828]]}}, {"contact_face": "(0001)", "contact_strains_percent": [-0.3, -6.5], "area_angstrom2": 76.5, "formula": "As23In36P19Ti76", "electron_barrier_eV": -0.07, "hole_barrier_eV": 0.82, "interface_energy_J_per_m2": -1.54, "rough_electron_barriers_at_the_semiconductors_upper_and_lower_faces_from_the_field_in_its_middle_eV": [-0.25, 0.11], "depth_of_the_deepest_atom_whose_bonding_differs_from_the_bulks_angstrom": 4.3, "k_mesh": [4, 4, 1], "largest_force_eV_per_angstrom": 0.107, "relaxation_settled": true, "thickest_mixed_layer_angstrom": 2.8, "contact_atoms": 76, "contact_atoms_over_3.6_angstrom_from_the_semiconductors": 33, "structure_from_the_learned_potential": {"lattice_angstrom": [[4.248, 6.001, 0.0], [-8.496, 6.001, 0.0], [0.795, -4.756, 42.55]], "species": ["Ti", "Ti", "Ti", "Ti", "Ti", "Ti", "Ti", "Ti", "Ti", "Ti", "Ti", "As", "As", "P", "Ti", "Ti", "Ti", "Ti", "As", "Ti", "Ti", "Ti", "Ti", "P", "Ti", "Ti", "In", "As", "In", "In", "In", "In", "P", "In", "In", "In", "As", "As", "As", "In", "P", "In", "In", "P", "In", "P", "As", "As", "As", "In", "In", "In", "In", "P", "In", "P", "In", "P", "As", "As", "As", "In", "In", "In", "In", "P", "In", "P", "In", "P", "As", "As", "As", "In", "In", "In", "In", "P", "In", "P", "In", "P", "In", "In", "As", "As", "In", "As", "In", "In", "In", "P", "Ti", "Ti", "Ti", "Ti", "As", "As", "P", "Ti", "Ti", "Ti", "Ti", "Ti", "Ti", "Ti", "P", "P", "As", "As", "Ti", "Ti", "Ti", "Ti", "Ti", "Ti", "Ti", "Ti", "Ti", "Ti", "Ti", "Ti", "Ti", "Ti", "Ti", "Ti", "Ti", "Ti", "Ti", "Ti", "Ti", "Ti", "Ti", "Ti", "Ti", "Ti", "Ti", "Ti", "Ti", "Ti", "Ti", "Ti", "Ti", "Ti", "Ti", "Ti", "Ti", "Ti", "Ti", "Ti", "Ti", "Ti", "Ti", "Ti"], "cartesian_positions_angstrom": [[-1.928, 9.466, -18.446], [2.133, 5.379, -18.463], [1.457, 2.504, -18.408], [-7.961, 5.936, -18.443], [0.074, 7.383, -18.142], [-3.366, 4.011, -18.035], [-1.32, 1.964, -18.042], [-2.49, 6.806, -17.718], [-0.601, 4.67, -17.926], [-5.168, 6.159, -17.686], [-4.575, 9.217, -17.388], [-2.832, 10.866, -16.34], [1.566, 4.098, -16.348], [-2.957, 2.207, -16.054], [-6.787, 7.517, -15.893], [-1.256, 8.775, -15.807], [3.187, 6.156, -15.85], [-2.842, 4.901, -15.535], [-4.075, 7.405, -15.591], [-0.115, 6.08, -15.502], [-0.646, 3.018, -15.473], [-5.528, 5.588, -14.348], [-3.974, 9.852, -14.23], [-7.84, 6.469, -13.882], [0.679, 8.47, -13.668], [-2.432, 7.11, -13.639], [1.649, 4.346, -13.596], [-1.669, 9.421, -13.173], [-1.268, 4.478, -13.177], [-5.605, 7.888, -12.299], [-3.942, 5.314, -11.892], [3.544, 5.878, -11.776], [1.766, 7.734, -11.602], [-0.645, 6.638, -11.225], [-6.329, 8.902, -9.695], [-2.055, 8.758, -9.687], [0.032, 4.557, -9.632], [-4.158, 10.484, -9.662], [-4.269, 4.472, -9.463], [-2.088, 3.019, -9.387], [-6.393, 7.553, -7.48], [-8.451, 6.01, -7.47], [0.004, 6.025, -7.432], [-2.124, 7.502, -7.414], [-4.273, 6.118, -7.396], [2.154, 7.444, -7.395], [-4.248, 4.501, -5.309], [-4.248, 10.502, -5.309], [0.0, 4.501, -5.309], [-2.124, 8.954, -5.309], [-6.372, 8.954, -5.309], [-2.124, 2.953, -5.309], [-4.248, 6.048, -3.186], [-2.124, 7.501, -3.186], [0.0, 0.047, -3.186], [-6.372, 7.501, -3.186], [0.0, 6.048, -3.186], [-2.124, 1.5, -3.186], [-4.248, 4.501, -1.062], [-4.248, 10.502, -1.062], [0.0, 4.501, -1.062], [-2.124, 8.954, -1.062], [-6.372, 8.954, -1.062], [-2.124, 2.953, -1.062], [-4.248, 6.048, 1.062], [-2.124, 7.501, 1.062], [0.0, 0.047, 1.062], [-6.372, 7.501, 1.062], [0.0, 6.048, 1.062], [-2.124, 1.5, 1.062], [-4.248, 4.501, 3.186], [-4.248, 10.502, 3.186], [0.0, 4.501, 3.186], [-2.124, 8.954, 3.186], [-6.372, 8.954, 3.186], [-2.124, 2.953, 3.186], [-4.248, 6.048, 5.309], [-2.124, 7.501, 5.309], [0.0, 0.047, 5.309], [-6.372, 7.501, 5.309], [0.0, 6.048, 5.309], [-2.124, 1.5, 5.309], [-1.98, 3.153, 7.263], [-2.367, 8.85, 7.478], [-4.353, 4.283, 7.458], [-4.278, 10.674, 7.519], [-6.413, 8.826, 7.618], [0.111, 4.725, 7.791], [-3.926, 6.635, 8.698], [2.309, 6.742, 8.856], [-7.429, 6.244, 9.468], [-2.376, 4.882, 10.244], [-0.526, 3.016, 10.314], [-4.833, 4.386, 10.339], [-0.211, 5.818, 10.438], [-5.41, 8.257, 10.429], [-2.693, 8.664, 10.496], [2.279, 4.64, 10.573], [0.819, 8.201, 10.693], [-3.407, 6.508, 11.841], [-3.957, 10.157, 12.147], [-6.935, 6.568, 12.199], [1.954, 6.666, 12.29], [-0.951, 8.419, 12.382], [-2.27, 3.758, 12.439], [1.064, 3.94, 12.603], [-0.387, 2.035, 12.798], [-5.086, 4.828, 12.767], [-5.292, 8.205, 12.996], [-0.628, 5.954, 13.024], [-8.509, 5.998, 14.424], [-2.761, 7.132, 14.542], [-2.247, 9.932, 14.642], [-5.493, 6.407, 14.844], [1.072, 2.462, 14.898], [-1.791, 2.168, 14.877], [-3.721, 4.314, 14.857], [1.592, 5.391, 14.916], [-0.142, 7.638, 15.031], [-4.853, 9.441, 15.089], [-0.948, 4.67, 15.173], [-4.405, 7.77, 17.12], [-5.094, 4.949, 17.283], [-1.794, 8.4, 17.068], [2.035, 3.967, 17.315], [-7.057, 7.176, 17.249], [-3.585, 10.613, 17.164], [0.192, 6.152, 17.33], [-0.496, 3.215, 17.392], [2.914, 6.598, 17.158], [-2.56, 5.705, 17.048], [-3.161, 2.905, 17.306], [-5.56, 6.512, 19.566], [-2.153, 9.821, 19.53], [-2.879, 7.027, 19.476], [1.048, 2.689, 19.682], [-8.33, 6.017, 19.627], [-4.803, 9.292, 19.557], [-0.964, 4.896, 19.569], [-1.751, 2.08, 19.75], [1.734, 5.414, 19.71], [-3.606, 4.219, 19.823], [-0.182, 7.638, 19.666], [-4.417, 7.864, 21.855], [-5.163, 5.04, 21.953], [-1.662, 8.333, 21.821], [2.122, 3.928, 22.121], [-7.198, 7.192, 21.981], [-3.668, 10.52, 22.063], [0.21, 6.196, 22.173], [-0.582, 3.403, 21.896], [2.879, 6.702, 22.259], [-2.503, 5.608, 21.886], [-3.277, 3.025, 22.589]]}, "structure_relaxed_in_r2scan": {"lattice_angstrom": [[4.248, 6.001, 0.0], [-8.496, 6.001, 0.0], [0.854, -4.726, 42.384]], "species": ["Ti", "Ti", "Ti", "Ti", "Ti", "Ti", "Ti", "Ti", "Ti", "Ti", "Ti", "As", "As", "P", "Ti", "Ti", "Ti", "Ti", "As", "Ti", "Ti", "Ti", "Ti", "P", "Ti", "Ti", "In", "As", "In", "In", "In", "In", "P", "In", "In", "In", "As", "As", "As", "In", "P", "In", "In", "P", "In", "P", "As", "As", "As", "In", "In", "In", "In", "P", "In", "P", "In", "P", "As", "As", "As", "In", "In", "In", "In", "P", "In", "P", "In", "P", "As", "As", "As", "In", "In", "In", "In", "P", "In", "P", "In", "P", "In", "In", "As", "As", "In", "As", "In", "In", "In", "P", "Ti", "Ti", "Ti", "Ti", "As", "As", "P", "Ti", "Ti", "Ti", "Ti", "Ti", "Ti", "Ti", "P", "P", "As", "As", "Ti", "Ti", "Ti", "Ti", "Ti", "Ti", "Ti", "Ti", "Ti", "Ti", "Ti", "Ti", "Ti", "Ti", "Ti", "Ti", "Ti", "Ti", "Ti", "Ti", "Ti", "Ti", "Ti", "Ti", "Ti", "Ti", "Ti", "Ti", "Ti", "Ti", "Ti", "Ti", "Ti", "Ti", "Ti", "Ti", "Ti", "Ti", "Ti", "Ti", "Ti", "Ti", "Ti", "Ti"], "cartesian_positions_angstrom": [[-1.982, 9.262, -18.446], [2.062, 5.256, -18.405], [1.378, 2.38, -18.374], [-8.054, 5.752, -18.404], [0.06, 7.231, -18.169], [-3.367, 3.896, -18.045], [-1.364, 1.847, -18.056], [-2.547, 6.638, -17.681], [-0.625, 4.518, -17.947], [-5.257, 5.992, -17.651], [-4.604, 8.995, -17.397], [-2.899, 10.675, -16.334], [1.537, 3.927, -16.274], [-3.055, 2.094, -16.091], [-6.943, 7.347, -15.942], [-1.334, 8.577, -15.847], [3.017, 6.058, -15.831], [-2.956, 4.736, -15.494], [-4.164, 7.243, -15.568], [-0.171, 5.913, -15.518], [-0.743, 2.946, -15.563], [-5.586, 5.45, -14.296], [-3.954, 9.65, -14.2], [-7.957, 6.175, -13.978], [0.659, 8.129, -13.681], [-2.406, 6.93, -13.664], [1.665, 4.64, -13.501], [-1.638, 9.255, -13.205], [-1.353, 4.224, -13.103], [-5.671, 7.948, -12.447], [-3.984, 5.367, -11.875], [4.321, 6.565, -11.445], [2.003, 7.847, -11.672], [-0.694, 6.599, -11.3], [-6.412, 8.918, -9.736], [-2.076, 8.682, -9.69], [-0.0, 4.61, -9.609], [-4.169, 10.466, -9.75], [-4.344, 4.471, -9.468], [-2.146, 3.069, -9.369], [-6.398, 7.562, -7.482], [-8.439, 5.962, -7.514], [0.007, 6.055, -7.415], [-2.129, 7.498, -7.381], [-4.28, 6.116, -7.405], [2.174, 7.453, -7.397], [-4.248, 4.501, -5.309], [-4.248, 10.502, -5.309], [0.0, 4.501, -5.309], [-2.124, 8.954, -5.309], [-6.372, 8.954, -5.309], [-2.124, 2.953, -5.309], [-4.248, 6.048, -3.186], [-2.124, 7.501, -3.186], [0.0, 0.047, -3.186], [-6.372, 7.501, -3.186], [0.0, 6.048, -3.186], [-2.124, 1.5, -3.186], [-4.248, 4.501, -1.062], [-4.248, 10.502, -1.062], [0.0, 4.501, -1.062], [-2.124, 8.954, -1.062], [-6.372, 8.954, -1.062], [-2.124, 2.953, -1.062], [-4.248, 6.048, 1.062], [-2.124, 7.501, 1.062], [0.0, 0.047, 1.062], [-6.372, 7.501, 1.062], [0.0, 6.048, 1.062], [-2.124, 1.5, 1.062], [-4.248, 4.501, 3.186], [-4.248, 10.502, 3.186], [0.0, 4.501, 3.186], [-2.124, 8.954, 3.186], [-6.372, 8.954, 3.186], [-2.124, 2.953, 3.186], [-4.248, 6.048, 5.309], [-2.124, 7.501, 5.309], [0.0, 0.047, 5.309], [-6.372, 7.501, 5.309], [0.0, 6.048, 5.309], [-2.124, 1.5, 5.309], [-1.97, 2.964, 7.445], [-2.41, 8.856, 7.453], [-4.35, 4.249, 7.354], [-4.265, 10.726, 7.654], [-6.475, 8.974, 7.543], [0.142, 4.934, 7.886], [-4.09, 6.639, 8.522], [2.397, 6.416, 9.128], [-7.187, 6.609, 9.238], [-2.458, 4.869, 10.105], [-0.699, 3.065, 10.061], [-4.897, 4.443, 10.268], [-0.435, 6.075, 10.273], [-5.111, 8.514, 10.297], [-2.196, 8.311, 10.287], [3.556, 5.104, 11.62], [0.92, 8.462, 10.492], [-3.476, 6.54, 11.666], [-3.063, 9.645, 12.252], [-6.989, 6.606, 11.996], [1.903, 6.921, 12.097], [-0.633, 8.429, 12.461], [-2.272, 3.963, 12.362], [1.226, 4.014, 12.074], [-0.367, 2.261, 12.64], [-5.103, 4.853, 12.715], [-5.187, 8.178, 12.809], [-0.482, 5.933, 12.884], [-8.484, 6.102, 14.303], [-2.733, 7.239, 14.324], [-2.045, 9.864, 14.784], [-5.476, 6.435, 14.669], [1.16, 2.528, 14.602], [-1.786, 2.174, 14.744], [-3.616, 4.359, 14.783], [1.698, 5.407, 14.694], [-0.117, 7.57, 15.011], [-4.744, 9.48, 14.89], [-0.802, 4.666, 15.016], [-4.333, 7.729, 16.892], [-5.038, 4.896, 17.204], [-1.716, 8.296, 17.066], [2.104, 3.915, 17.091], [-7.037, 7.108, 16.97], [-3.546, 10.529, 17.097], [0.334, 6.101, 17.232], [-0.415, 3.117, 17.139], [2.974, 6.525, 16.989], [-2.476, 5.7, 16.868], [-3.093, 2.906, 17.19], [-5.572, 6.491, 19.391], [-2.127, 9.771, 19.484], [-2.877, 6.983, 19.324], [1.056, 2.609, 19.48], [-8.302, 5.97, 19.468], [-4.8, 9.24, 19.458], [-0.941, 4.848, 19.348], [-1.768, 2.028, 19.656], [1.774, 5.326, 19.569], [-3.552, 4.175, 19.698], [-0.157, 7.621, 19.6], [-4.368, 7.749, 21.716], [-5.091, 4.987, 21.841], [-1.624, 8.224, 21.758], [2.174, 3.805, 21.962], [-7.112, 7.076, 21.801], [-3.641, 10.442, 21.919], [0.27, 6.101, 22.055], [-0.527, 3.362, 21.668], [2.966, 6.581, 22.075], [-2.37, 5.514, 21.684], [-3.192, 2.848, 22.406]]}}], "notes_on_the_results": {"notes": ["in cell 2 the two interfaces together are rich in the semiconductor's anions, as the search could choose among a face's endings and add atoms; a real contact with fewer to draw on could have another barrier", "at electron barriers under 0.10 eV the Fermi level is inside r²SCAN's own conduction band, whose electrons may hold the barrier up", "in all of its cells the two crystals have mixed, so the interface isn't abrupt: the barrier there is that of the mixed layer found, and not of the contact's own crystal and face, and the interface energy includes the heat of that reaction, as far as this thin cell and short search let it go", "the search could add or remove atoms at the chemical potentials given, as if from a reservoir, and the interface energy includes what that gained; had the two crystals been their only source, with pure elements left over or the alloy's proportions shifted, the same cells would give −1.48 J/m², or less if those elements reacted in turn", "in cell 1 the thin contact has sheared, changed its structure or lost its order, as most atoms in its middle have left its crystal's sites, and the interface energy includes what that gained"]}, "run_times": ["structure search with the learned potential PET-MAD, 3 runs (154 to 192 atoms): 792 to 810 s each on 16 vCPUs (AMD EPYC, Intel Xeon).", "r²SCAN relaxation in our DFT code, 2 runs (154 to 157 atoms): 537 to 2,571 s each on 16 vCPUs (AMD EPYC, Intel Xeon).", "r²SCAN single point in our DFT code (157 atoms): 430 s on 60 vCPUs (AMD EPYC).", "r²SCAN single point in our DFT code (154 atoms): 233 s on 60 vCPUs (Intel Xeon)."]}